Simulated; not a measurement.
{"formula": "Pb4V2O4(Se2O5)(SeO3)4", "space_group": "Fdd2", "property": "the band gap in LAK, TASK, mTASK or HLE17, semilocal stand-ins for a hybrid", "method": {"name": "a meta-GGA made for gaps, starting from the crystal as relaxed in r²SCAN", "program": "VASP 6.6.1", "settings": {"functional": "mTASK"}, "run_in": "mTASK", "in_general": "Each meta-GGA is self-consistent on the ground state's structure and magnetic order, without spin–orbit coupling. Against measured gaps, our mean signed errors for s–p semiconductors and for insulators over 4.5 eV were: TASK +0.1 and −0.5 eV, mTASK +0.4 and +0.5, LAK −0.2 and −2.4, HLE17 −0.3 and −1.7, and r²SCAN −0.6 and −2.5. All were low for oxides with empty d shells, and TASK averaged −0.7 in oxides and fluorides. VASP gives the levels, and our own scripts find the band edges. Any check in GPAW calls Libxc through a wrapper of our own for LAK and HLE17, and makes some of its PAW files afresh.", "caveats": ["With Tl, Pb or Bi, mTASK's gaps lay 1.0 eV over the measured ones on average in our six tests, partly for want of spin–orbit coupling."]}, "notes": ["With Tl, Pb or Bi, mTASK's gaps lay 1.0 eV over the measured ones on average in our six tests, partly for want of spin–orbit coupling."], "values": {"band_gap_in_mTASK_in_eV": 3.04, "excess_of_the_least_direct_gap_over_the_band_gap_in_mTASK_in_eV": 0}, "structure": {"cell": {"a": 12.318, "b": 25.007, "c": 13.1}, "sites": [["Pb", "16b", 0.1047, 0.2106, 0], ["Pb", "16b", 0.1172, 0.1306, 0.7175], ["V", "16b", 0.11, 0.1324, 0.2564], ["Se", "16b", 0.0972, 0.0599, 0.9587], ["Se", "16b", 0.1075, 0.4495, 0.7252], ["Se", "16b", 0.1188, 0.0292, 0.5074], ["O", "8a", 0, 0, 0.4443], ["O", "16b", 0.0146, 0.4268, 0.5337], ["O", "16b", 0.0281, 0.404, 0.7908], ["O", "16b", 0.0458, 0.208, 0.5627], ["O", "16b", 0.046, 0.0582, 0.8387], ["O", "16b", 0.0598, 0.0564, 0.6112], ["O", "16b", 0.0636, 0.1671, 0.1602], ["O", "16b", 0.0692, 0.2251, 0.8038], ["O", "16b", 0.0723, 0.1563, 0.3949], ["O", "16b", 0.0737, 0.3296, 0.4644], ["O", "16b", 0.0858, 0.3698, 0.205]], "relaxed_in": "r²SCAN", "starting_structure": "a measured one from the Crystallography Open Database"}, "notes_on_the_results": {"notes": ["Band gap in mTASK, by VASP, on the structure that r²SCAN gave: 3.04 eV, direct, at Γ.", "Band gap in r²SCAN itself, by our DFT code in the ground state: 2.55 eV, indirect, from Γ to a point near k = (0.6, 0, 0). Here k is in the reciprocal axes of the conventional cell."]}, "run_times": {"this_calculation": ["VASP, mTASK ground state and band-edge search (66 atoms, 9 k-points): 2.3 h on 16 vCPUs (AMD EPYC)."]}}